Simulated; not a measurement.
{"formula": "CuInZrS3", "space_group": "P2_1/m", "property": "orbital make-up of the electronic states", "method": {"name": "r²SCAN, with Löwdin's projections of the states", "program": "our DFT code", "known_error": "In our tests on 61 crystals, our DFT code and VASP agreed within 0.05 eV on a centre and 1 point on a share nine times in ten, but another choice of orbitals often changes a share by 10 to 60% of itself, and typically moves a centre by 0.1 eV, or by 0.3 for an early metal's d and 0.7 for a metal's p."}, "notes": ["Our DFT code projects the states on free atoms' orbitals, made orthogonal by Löwdin's method, and our own script averages over energy, so counts and shares are approximate.", "A shell's centre is the mean energy of the middle 80% of its filled states, over all its element's atoms, and its marks are the means around their 10% and 90% points. Its count includes its share of the bonds, so a formally empty shell has one too.", "Energies are from the valence-band top, and states are counted down to −12 eV, or −17 for In 5s, In 5p, Zr 4d and S 3p. A shell may have gaps between its marks, so its centre is a mean and needn't be a level. Weight in a distant band can pull a mark far out, and the centre too.", "The shares of the highest filled and the lowest empty state are means over any states that are degenerate with them. Those within 0.3 eV can differ, since a flatter band nearby can outweigh that state.", "The rest of the states lies in shells that aren't named, such as most elements' outer s, or in no orbital, as between the atoms. Most metals' empty p shells aren't projected on, so their neighbours' counts and shares take in part of that weight.", "These states are calculated without spin–orbit coupling, which would split In 5p.", "The remaining notes are on the crystal's structure and ground state.", "r²SCAN puts Cu's and Ag's filled d levels too high, so such a compound's gap is typically 0.6 to 1.1 eV too narrow, and can close."], "values": {"filled_shells": {"Cu 3d": {"electrons_per_atom": 9.7, "centre_eV": -2.49, "lower_mark_eV": -4.2, "upper_mark_eV": -1.0}, "In 5s": {"electrons_per_atom": 1.8, "centre_eV": -3.2, "lower_mark_eV": -6.0, "upper_mark_eV": -0.8}, "In 5p": {"electrons_per_atom": 0.9, "centre_eV": null, "lower_mark_eV": null, "upper_mark_eV": -1.8}, "Zr 4d": {"electrons_per_atom": 2.7, "centre_eV": null, "lower_mark_eV": null, "upper_mark_eV": -1.3}, "S 3p": {"electrons_per_atom": 4.7, "centre_eV": -3.48, "lower_mark_eV": -5.4, "upper_mark_eV": -1.1}}, "shares_within_0.3_eV_of_the_valence_band_top_percent": {"S 3p": 48, "Cu 3d": 33, "Zr 4d": 9, "In 5s": 7, "In 5p": 1, "the rest": 2}, "shares_within_0.3_eV_of_the_conduction_band_bottom_percent": {"Zr 4d": 73, "S 3p": 14, "In 5p": 3, "Cu 3d": 2, "In 5s": 1, "the rest": 7}, "shares_of_the_highest_filled_state_percent": {"S 3p": 58, "In 5s": 26, "Cu 3d": 8, "Zr 4d": 4, "In 5p": 1, "the rest": 3}, "shares_of_the_lowest_empty_state_percent": {"Zr 4d": 79, "S 3p": 11, "In 5p": 2, "Cu 3d": 1, "the rest": 6}}, "structure": {"cell": {"a": 8.5, "b": 3.725, "c": 8.934, "beta": 110.17}, "sites": [["Cu", "2e", 0.0817, 0.25, 0.1022], ["In", "2e", 0.2173, 0.25, 0.75], ["Zr", "2e", 0.6847, 0.25, 0.6633], ["S", "2e", 0.1203, 0.25, 0.3695], ["S", "2e", 0.534, 0.25, 0.3476], ["S", "2e", 0.7865, 0.25, 0.9619]], "relaxed_in": "r²SCAN", "starting_structure": "a calculated one from the Alexandria database"}, "ground_state": {"method": "r²SCAN", "program": "our DFT code", "energy_above_hull_meV_per_atom": 43, "magnetic_order": "none"}, "notes_on_the_results": {"notes": ["Part of In 5p lies far down, among the s bands, which pull its lower mark down to −13.4 eV, and can pull its centre too, which comes out at −5.67 eV, so neither is given as a value.", "Part of Zr 4d lies far down, among the s bands, which pull its lower mark down to −10.4 eV, and can pull its centre too, which comes out at −3.94 eV, so neither is given as a value."]}, "run_times": {"this_property": ["Our DFT code, r²SCAN single point with density of states (12 atoms, 128 k-points, 735-point k-mesh for the density of states): 27 s on 16 vCPUs (AMD EPYC)."]}}